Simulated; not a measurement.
{"formula": "Mn(SeO3)2", "space_group": "P2_1/c", "property": "surface energy and band edges", "of": {"face": "(0 1 0)", "termination": "O, with O at 1.34 Å, Se at 1.64 Å, O at 1.73 Å and Mn at 2.82 Å beneath it as cut"}, "method": {"name": "r²SCAN+U (U = 1.7 eV on Mn) on a slab, with HSE06 for the band edges that are marked so", "program": "dft", "known_error": "Magnets with a gap are untested, and on ten faces of other crystals ionisation energies were on average 0.8 eV too low in r²SCAN and 0.4 eV off in HSE06, and up to 1.7 and 1.1 too low. No slab in those tests had a U."}, "notes": ["The slab was started in the crystal's magnetic order, and no other was tried at the face.", "The band edges are the crystal's own, and leave out the face's states in the gap.", "The moments are sizes, for each element's outermost atoms, however deep those lie. Each is within a sphere whose radius is about 0.4 of its atom's shortest bond, so a change in that bond at the face changes the value by that alone.", "The cut isn't flat, but goes round some atoms.", "The cut breaks 5.4 Mn–O (1.89 Å) bonds per nm², for the two new faces together.", "With a U, the d or f electrons at a face may have several states, and no other was sought.", "The slab is bare and stoichiometric. A learned potential (PET-OMat) chose its cut and starting positions, from which r²SCAN+U relaxed it, with its middle held. A reconstruction may have been missed.", "The remaining notes are on the crystal's structure and ground state.", "In our tests on oxides, the gap in r²SCAN with a U missed measured ones by 0.5 eV on average, and was about as often too wide as too narrow.", "r²SCAN+U can choose the wrong magnetic order, or give one to a crystal that really has none."], "caution": "Some of these results are doubtful; see the notes after them.", "structure": {"cell": {"a": 5.074, "b": 6.812, "c": 8.817, "beta": 124.28}, "sites": [["Mn", "2a", 0, 0, 0], ["Se", "4e", 0.3126, 0.1733, 0.7989], ["O", "4e", 0.1946, 0.0863, 0.2451], ["O", "4e", 0.2866, 0.7172, 0.5862], ["O", "4e", 0.2922, 0.1603, 0.9881]], "relaxed_in": "r²SCAN+U (U = 1.7 eV on Mn)", "starting_structure": "a calculated one from the Materials Project", "slab": {"atoms": 54, "thickness_A": 20.4, "surface_cell": {"a": 5.07, "b": 7.29, "gamma": 90.9}}}, "values": {"surface_energy_J_per_m2": 0.85, "ionisation_energy_eV": 9.36, "electron_affinity_eV": 7.34, "ionisation_energy_hse06_eV": 10.23, "electron_affinity_hse06_eV": 7.2, "gap_at_face_eV": 0.81, "filled_surface_states_above_valence_top_eV": 0.8, "empty_surface_states_below_conduction_bottom_eV": 0.41, "tensile_surface_stress_averaged_over_directions_N_per_m": 0.1, "outer_atoms_move_out_from_slab_middle_A": {"O": 0.57}, "moment_within_spheres_of_topmost_atoms_μB": {"Mn": 2.55}, "their_moment_within_spheres_in_the_crystal_μB": {"Mn": 2.62}}, "ground_state": {"method": "r²SCAN+U", "program": "dft", "energy_above_hull_meV_per_atom": 0, "magnetic_order": "ferromagnetic"}, "notes_on_the_results": {"notes": ["Relaxing moves O atoms by up to 1.5 Å, so the values are of a face that has rearranged, and may no longer end as it was cut."]}, "run_times": {"this_property": ["The learned potential PET-OMat, first guess at the structure, which DFT may not use (18 atoms): 11 s on 4 vCPUs (AMD EPYC).", "The learned potential PET-OMat, screening and relaxations of candidate slabs, 3 runs (at most 96 atoms): from 2.3 min (1 face) to 5.8 min (12 faces) on 16 vCPUs, summing to 12 min.", "r²SCAN+U relaxation in a fixed cell, 9 runs (spin-polarised, cell with vacuum): from 95 s (36 atoms, 12 k-points, 9 steps) to 6.9 min (54 atoms, 32 k-points, 10 steps) on 16 vCPUs (AMD EPYC), summing to 33 min.", "r²SCAN+U single point, 19 runs (spin-polarised): from 14 s (18 atoms, 120 k-points) to 7.7 min (90 atoms, 66 k-points, cell with vacuum) on 16 vCPUs (AMD EPYC), summing to 37 min.", "r²SCAN+U single point (18 atoms, 48 k-points, spin-polarised): 21 s on 4 vCPUs (AMD EPYC).", "r²SCAN+U single point (108 atoms, 44 k-points, spin-polarised, cell with vacuum): 17 min on 32 vCPUs (AMD EPYC).", "r²SCAN+U single point with band energies, 4 runs (spin-polarised, cell with vacuum): from 2.3 min (54 atoms, 12 k-points, bands at 29 k-points) to 8.9 min (90 atoms, 66 k-points, bands at 22 k-points) on 16 vCPUs (AMD EPYC), summing to 20 min.", "r²SCAN+U single point with band energies (18 atoms, 36 k-points, bands at 1 k-point, spin-polarised): 19 s on 4 vCPUs (AMD EPYC).", "HSE06 single point with band energies (18 atoms, 36 k-points, bands at 5 k-points, spin-polarised): 58 s on 16 vCPUs (AMD EPYC).", "HSE06 single point, unfinished (54 atoms, 12 k-points, spin-polarised, cell with vacuum): 6.7 h on 16 vCPUs (AMD EPYC).", "HSE06 single point, 2 runs (36 atoms, spin-polarised, cell with vacuum): 14 min (6 k-points) and 35 min (12 k-points) on 16 vCPUs (AMD EPYC).", "HSE06 single point (72 atoms, 6 k-points, spin-polarised, cell with vacuum): 99 min on 32 vCPUs (AMD EPYC).", "Together these used 209 vCPU-hours.", "These runs were for 5 cuts of its faces together."]}}